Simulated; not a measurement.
{"formula": "Ni3TeO6", "space_group": "R3", "property": "the paramagnet's gap, local moments and mass enhancement, from its d electrons' repulsion", "method": {"name": "DFT+DMFT, starting from the crystal as relaxed in r²SCAN+U (U = 2.4 eV on Ni)", "program": "w2dynamics 1.1.5; Quantum ESPRESSO 7.5; TRIQS 4.0.2", "settings": {"double_counting": "following", "bands": "pbesol", "kelvin": 600, "anion_u": true}, "run_in": "PBEsol+DMFT at 600 K", "by_quantity": ["band gap: PBEsol+DMFT at 600 K, paramagnetic"], "in_general": "Dynamical mean-field theory solves open d shells' density–density repulsion by quantum Monte Carlo, without magnetic order, spin–orbit coupling or correlations between atoms. It starts from DFT, with a fixed U lowering anions' p levels. U is from linear response (±0.5 eV), and J 70% of the atom's. Gaps are mostly within 1 eV of measurement (Fe₂O₃'s is nearly doubled), γ within about threefold. Some Mott insulators stay metallic. This calculation starts from PBEsol's bands. In our tests its gaps on r²SCAN's and PBEsol's bands differed by up to about 0.8 eV, either way. On r²SCAN's its γ was lower in 9 of 10 metals, typically by 15%, and so further below measurement in 8. On r²SCAN's bands over a third of the high-spin oxides of Mn, Fe and Co didn't settle, and so got no values. On PBEsol's, the fluoride MnF₂'s gap is 2 to 4 eV too narrow. Quantum ESPRESSO gives the bands and U. TRIQS gives the orbitals and lattice sums, and w2dynamics the Monte Carlo, which TRIQS repeats. Our own scripts run the loop, fit the self-energy, and derive gaps, masses and γ.", "caveats": ["A broad band may give none, though it holds many states. The gap is found from a self-energy that is continued from imaginary frequencies, so gaps that differ by under about 0.4 eV may differ only by noise.", "Hund's coupling, the double counting and the use of a U on anions were chosen here to suit measured gaps, masses and heat capacities, perhaps including this crystal's."]}, "values": {"paramagnet's_state_by_DMFT_(insulator_semimetal_bad_metal_damped_metal_or_Fermi_liquid)": "insulator", "paramagnet's_gap_by_DMFT_in_eV": 2.9, "magnetic_ions'_share_of_the_states_at_the_poorer_edge_of_the_gap_by_DMFT_taken_as_0_if_there_is_no_gap_or_a_wide_band_sets_it_in_%": 0, "mass_enhancement_by_DMFT": null, "electronic_heat_capacity_coefficient_γ_by_DMFT_per_formula_unit_in_mJ/(mol_K²)": null, "paramagnet's_largest_lasting_local_moment_along_one_axis_by_DMFT_in_μB": 1.9, "largest_instantaneous_local_moment_along_one_axis_by_DMFT_in_μB": 1.92}, "structure": {"cell": {"a": 5.117, "c": 13.805}, "sites": [["Ni", "3a", 0, 0, 0], ["Ni", "3a", 0, 0, 0.2026], ["Ni", "3a", 0, 0, 0.4933], ["Te", "3a", 0, 0, 0.694], ["O", "9b", 0.0309, 0.6916, 0.7641], ["O", "9b", 0.0406, 0.3706, 0.2694]], "relaxed_in": "r²SCAN+U (U = 2.4 eV on Ni)", "starting_structure": "a measured one from the Crystallography Open Database"}, "notes_on_the_results": {"notes": ["DFT+DMFT of the paramagnet at 600 K, by w2dynamics and TRIQS on Quantum ESPRESSO's PBEsol bands without spin. A fixed U, from linear response in other compounds, acts on the p shells: 8 eV on O and 2 eV on Te. The d shells have U from linear response and J at 70% of the free atom's: 9.0 and 0.93 eV for Ni1; 8.9 and 0.93 eV for Ni2; 8.9 and 0.93 eV for Ni3.", "The paramagnet is an insulator, with a gap of 2.9 eV, where the bands have none. A wide band with few states sets that gap. The main bodies of states begin 3.6 eV apart, and are 28% Ni1 d, 14% Ni2 d and 17% Ni3 d on the filled side and 0% Ni1 d, 15% Ni2 d and 1% Ni3 d on the empty one.", "Ni1's d shell holds 8.11 electrons with its share of the bonds (8.36 in the bands), and that number fluctuates by ±0.35. Electrons in each orbital, lowest level first (x lies along a, and z at right angles to a and b): t₂g 2.00 × 2; t₂g (dz²) 1.99; eg 1.06 × 2.", "Ni1's moment is 1.91 μB at any instant, as a root mean square along one axis, and 1.87 μB of that lasts rather than being screened. Its d states peak at about −9.5, −2.1 and +4.6 eV from the middle of the gap.", "Ni2's d shell holds 8.08 electrons with its share of the bonds (8.34 in the bands), and that number fluctuates by ±0.33. Electrons in each orbital, lowest level first (x lies along a, and z at right angles to a and b): t₂g 1.99 × 2; t₂g (dz²) 2.00; eg 1.05 × 2.", "Ni2's moment is 1.92 μB at any instant, as a root mean square along one axis, and 1.89 μB of that lasts rather than being screened. Its d states peak at about −2.2 and +5.0 eV from the middle of the gap.", "Ni3's d shell holds 8.09 electrons with its share of the bonds (8.39 in the bands), and that number fluctuates by ±0.34. Electrons in each orbital, lowest level first (x lies along a, and z at right angles to a and b): t₂g (dz²) 1.99; t₂g 2.00 × 2; eg 1.05 × 2.", "Ni3's moment is 1.92 μB at any instant, as a root mean square along one axis, and 1.89 μB of that lasts rather than being screened. Its d states peak at about −2.2 and +4.4 eV from the middle of the gap. Peaks that lie over 1 eV away are rough, and may merge. A broad band may give none, though it holds many states. The gap is found from a self-energy that is continued from imaginary frequencies, so gaps that differ by under about 0.4 eV may differ only by noise."]}, "run_times": {"this_calculation": ["Quantum ESPRESSO, DFPT@PBEsol linear-response Hubbard U with its ground state (10 atoms, 3 perturbed atoms, coarse k- and q-meshes): 25 min on 16 vCPUs (AMD EPYC)."]}}